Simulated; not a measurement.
{"formula": "V6O5F19", "space_group": "Cm", "property": "refractive index and optical absorption", "method": {"name": "r²SCAN+U+rVV10 by independent particles, moved to HSE06's gap, without excitons, local fields, phonons or spin–orbit coupling", "program": "dft", "known_error": "We have no test on magnets, and in our tests on 54 other crystals with direct gaps over 1.2 eV, it missed the refractive index measured below the gap by 3% on average."}, "notes": ["In a magnet one shift for all transitions is crude, and those within an ion's own shell, which colour many such crystals, are missing. Local fields would lower the index and the absorption most for light polarised perpendicular to its layers. In our tests on four layered semiconductors, that index less the one within the layers was 0.2 to 0.6 too high, so a large birefringence may be half the real one, and a small one many times too small or of the wrong sign.", "The onsets share the error of HSE06's gap. In our tests on seven magnetic oxides of Ti or V, HSE06's gap was 0.9 to 2.2 eV wider than the measured one.", "The remaining notes are on the crystal's structure and ground state.", "In our tests on five chlorides and bromides, the gap in r²SCAN with a U was up to 1.5 eV too narrow. We have tested no fluoride, whose gap may be several eV too narrow.", "r²SCAN+U+rVV10 can choose the wrong magnetic order, or give one to a crystal that really has none.", "A U can give moments to a compound with one d electron that really has none, as it does the metal SrVO₃, and VO₂, whose ions really pair."], "caution": "Some of these results are doubtful; see the notes after them.", "structure": {"cell": {"a": 5.469, "b": 23.8, "c": 5.479, "beta": 91.06}, "sites": [["V", "2a", 0, 0, 0], ["V", "2a", 0.4745, 0, 0.5254], ["V", "4b", 0.0445, 0.1667, 0.544], ["V", "4b", 0.4935, 0.1667, 0.0471], ["O", "2a", 0.269, 0, 0.7275], ["O", "4b", 0.2508, 0.1664, 0.7552], ["O", "4b", 0.2924, 0.1665, 0.2548], ["F", "2a", 0.2608, 0, 0.2423], ["F", "2a", 0.751, 0, 0.7349], ["F", "2a", 0.7695, 0, 0.2287], ["F", "4b", 0.0175, 0.2631, 0.962], ["F", "4b", 0.0215, 0.4035, 0.964], ["F", "4b", 0.0228, 0.072, 0.9634], ["F", "4b", 0.0236, 0.0964, 0.4597], ["F", "4b", 0.0238, 0.4292, 0.4678], ["F", "4b", 0.028, 0.2371, 0.4603], ["F", "4b", 0.2729, 0.3328, 0.2145], ["F", "4b", 0.2729, 0.333, 0.7098]], "relaxed_in": "r²SCAN+U+rVV10 (U = 1 eV on V)", "starting_structure": "a calculated one from the Materials Project"}, "values": {"refractive_index_at_long_wavelengths": 1.84, "electronic_permittivity": 3.4, "refractive_index_at_589_nm": 1.89, "refractive_index_at_589_nm_by_polarisation": {"at 38° from c": 1.84, "along b": 1.9, "at 37° from a": 1.93}, "birefringence_at_long_wavelengths": 0.085, "birefringence_at_589_nm": 0.094, "abbe_number": 27, "onset_of_direct_absorption_at_1_per_μm_eV": 4.03, "onset_above_band_gap_eV": 0.46, "onset_of_direct_absorption_at_10_per_μm_eV": 4.09, "direct_absorption_at_589_nm_per_μm": 0, "efficiency_of_an_ideal_solar_cell_0.5_μm_thick_by_direct_absorption_percent": 0.1}, "ground_state": {"method": "r²SCAN+U+rVV10", "program": "dft", "energy_above_hull_meV_per_atom": 15, "magnetic_order": "antiferromagnetic"}, "notes_on_the_results": {"notes": ["Every transition is moved up by 1.76 eV, which makes the least direct gap 3.58 eV, as in HSE06. That is also its band gap, to within 0.02 eV.", "The transition across r²SCAN+U+rVV10's least direct gap is forbidden or nearly so: its Kane energy 2|p|²/m is under 0.01 eV. The first transition at that point whose mean Kane energy is 1 eV or more lies 2.48 eV higher.", "Direct absorption that is under 1 per μm, but can still matter in a thick piece, begins at the least direct gap of 3.58 eV.", "Some polarisation reaches 1 per μm at 4.01 eV, but from 4.36 to 4.69 eV none does, and only at 5.48 eV do they all. The first polarisation lies at 43° from c and the last at 11° from a, 35° apart. In between, the strongest absorption falls back to 0.00 per μm, at 4.54 eV.", "Up to 11 eV, the mean ε₂, smoothed, has peaks of 0.76 at 4.1 eV, 1.9 at 5.7 eV and 8.7 at 6.7 eV.", "A weaker band lies below the main absorption, and the onset at 1 per μm may be either's.", "The remaining notes are on the crystal's structure and ground state.", "The crystal's relaxation began in space group P1 with 30 atoms in the primitive cell, and ended within 0.03 Å of the higher symmetry of space group Cm."]}, "run_times": {"this_property": ["HSE06 single point with band energies (60 atoms, 12 k-points, bands at 6 k-points, spin-polarised): 2.4 min on 32 vCPUs (AMD EPYC).", "r²SCAN+U+rVV10 single point with independent-particle optics (60 atoms, 64 k-points, 221 empty bands, spin-polarised): 2.3 h on 32 vCPUs (AMD EPYC).", "r²SCAN+U+rVV10 single point with independent-particle optics (60 atoms, 64 k-points, 1 k-point for the optics, 141 empty bands, spin-polarised): 14 min on 16 vCPUs (AMD EPYC).", "Together these used 80 vCPU-hours."]}}